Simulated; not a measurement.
{"formula": "Ti3Pt2Ga4", "space_group": "C2/m", "property": "orbital make-up of the electronic states", "method": {"name": "r²SCAN, with Löwdin's projections of the states", "program": "our DFT code", "known_error": "In our tests on 61 crystals, our DFT code and VASP agreed within 0.05 eV on a centre and 1 point on a share nine times in ten, but another choice of orbitals often changes a share by 10 to 60% of itself, and typically moves a centre by 0.1 eV, or by 0.3 for an early metal's d and 0.7 for a metal's p."}, "notes": ["Our DFT code projects the states on free atoms' orbitals, made orthogonal by Löwdin's method, and our own script averages over energy, so counts and shares are approximate.", "A shell's centre is the mean energy of the middle 80% of its filled states, over all its element's atoms, and its marks are the means around their 10% and 90% points. Its count includes its share of the bonds, so a formally empty shell has one too.", "Energies are from the Fermi level, and states are counted down to −12 eV, or −17 for Ti 3d, Ga 4s and Ga 4p. A shell may have gaps between its marks, so its centre is a mean and needn't be a level. Weight in a distant band can pull a mark far out, and the centre too.", "Densities of states are of both spins, and are converged to about 5%, except beside narrow peaks and in dips. Those at the Fermi level are averaged over about 0.1 eV, so beside a steep edge they take in its tail.", "The rest of the states lies in shells that aren't named, such as most elements' outer s, or in no orbital, as between the atoms. Most metals' empty p shells aren't projected on, so their neighbours' counts and shares take in part of that weight.", "These states are calculated without spin–orbit coupling, which would split Pt 5d.", "The remaining notes are on the crystal's structure and ground state.", "r²SCAN can give a metal moments that are too large, or that the real one lacks, and can choose the wrong order."], "values": {"filled_shells": {"Ti 3d": {"electrons_per_atom": 2.9, "centre_eV": -1.91, "lower_mark_eV": -5.6, "upper_mark_eV": -0.4}, "Pt 5d": {"electrons_per_atom": 8.9, "centre_eV": -4.36, "lower_mark_eV": -5.9, "upper_mark_eV": -2.6}, "Ga 4s": {"electrons_per_atom": 1.1, "centre_eV": -7.48, "lower_mark_eV": -10.0, "upper_mark_eV": -2.7}, "Ga 4p": {"electrons_per_atom": 2.4, "centre_eV": -3.8, "lower_mark_eV": -8.0, "upper_mark_eV": -1.1}}, "states_at_the_fermi_level_per_eV_per_atom": 0.35, "mean_states_per_eV_per_atom_in_ranges_from_the_fermi_level": {"−1.5 to 0 eV": 0.54, "−0.3 to 0 eV": 0.3, "0 to 0.3 eV": 0.58, "0 to 1.5 eV": 0.87}, "shares_at_the_fermi_level_percent": {"Ti 3d": 70, "Ga 4p": 12, "Pt 5d": 11, "Ga 4s": 2, "the rest": 5}, "states_at_the_fermi_level_per_eV_per_atom_of_its_element": {"Ti 3d": 0.73, "Pt 5d": 0.17, "Ga 4s": 0.013, "Ga 4p": 0.094}}, "structure": {"cell": {"a": 9.348, "b": 4.315, "c": 8.092, "beta": 120.97}, "sites": [["Ti", "2a", 0, 0, 0], ["Ti", "4i", 0.3374, 0, 0.329], ["Pt", "4i", 0.3896, 0, 0.7259], ["Ga", "4i", 0.0859, 0, 0.4195], ["Ga", "4i", 0.3059, 0, 0.9751]], "relaxed_in": "r²SCAN", "starting_structure": "a calculated one from the Alexandria database"}, "ground_state": {"method": "r²SCAN", "program": "our DFT code", "energy_above_hull_meV_per_atom": 14, "magnetic_order": "ferromagnetic"}, "notes_on_the_results": {"notes": ["Within 1.5 eV of the Fermi level the density of states, per eV and atom and averaged over about 0.1 eV, is highest (1.20) at +1.25 eV. Within 1.5 eV of the Fermi level it is lowest (0.28) at −0.15 eV."]}, "run_times": {"this_property": ["Our DFT code, r²SCAN single point with density of states (9 atoms, 9×9×9 k-mesh, 17×17×17 k-mesh for the density of states, spin-polarised): 3.0 min on 16 vCPUs (AMD EPYC)."]}}